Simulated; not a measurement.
{"formula": "InBrF2", "space_group": "C2/m", "property": "spin–orbit splittings at the band edges", "method": {"name": "r²SCAN with spin–orbit coupling", "program": "dft", "known_error": "In our tests on 11 semiconductors with no atom heavier than tellurium, r²SCAN's split-off energies were typically 5% under the measured ones (in Carrier and Wei, arXiv:cond-mat/0403409), while its gaps are usually too narrow, and its spin splittings have had only one test against measurement (Sakano et al., arXiv:1205.3005)."}, "notes": ["The bands, and so the gap, were made self-consistent with spin–orbit coupling, with no atom moved.", "The crystal has an inversion, which with time reversal keeps every level twofold, so no band's spins are split.", "Coordinates of k are in the reciprocal axes of the conventional cell.", "The remaining notes are on the crystal's structure and ground state.", "The gap of a halide in r²SCAN+rVV10 is typically 25 to 35% too narrow, by our tests."], "values": {"r²SCAN_gap_without_the_coupling_eV": 3.38, "r²SCAN_gap_with_the_coupling_eV": 3.37, "valence_top_at": "near k = (0.56, 0.02, −0.46)", "conduction_bottom_at": "Γ", "valence_spin_splitting_meV": 0, "valence_spin_splitting_coefficient_α_eV_Å": 0, "conduction_spin_splitting_meV": 0, "conduction_spin_splitting_coefficient_α_eV_Å": 0}, "structure": {"cell": {"a": 5.504, "b": 11.196, "c": 5.408, "beta": 97.74}, "sites": [["In", "4g", 0, 0.1659, 0], ["Br", "4i", 0.2349, 0, 0.2799], ["F", "8j", 0.2097, 0.2998, 0.2068]], "relaxed_in": "r²SCAN+rVV10", "starting_structure": "a calculated one, made by putting other elements into a structure from the Materials Project or the Crystallography Open Database and relaxing it with the learned potential PET-OMat"}, "ground_state": {"method": "r²SCAN+rVV10", "program": "dft", "energy_above_hull_meV_per_atom": 66, "magnetic_order": "none"}, "notes_on_the_results": {"notes": ["Without the coupling, neither edge is a threefold level that lies clear of the other bands, so no split-off energy is given."]}, "run_times": {"this_property": ["r²SCAN single point, 2 runs (8 atoms): 9 s (64 k-points) and 23 s (256 k-points) on 4 vCPUs (Intel Xeon).", "r²SCAN single point with band energies, 3 runs (8 atoms, 64 k-points): from 11 s (bands at 15 k-points) to 17 s (bands at 110 k-points) on 4 vCPUs (Intel Xeon), summing to 40 s.", "r²SCAN+SOC single point with band energies (8 atoms, 64 k-points, with a search for the band edges over many further k-points): 8 s on 16 vCPUs (Intel Xeon).", "Together these used 6.9 vCPU-minutes."]}}